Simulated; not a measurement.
{"material": "amorphous SiO₂/largely crystalline HfO₂ with an oxide layer of 75% Dy and 25% Sm", "family": "dipole layers between amorphous silica and largely crystalline hafnia", "design": {"dopant": "Dy", "codopant": "Sm", "share": 25}, "added_cations_1e14_per_cm2": {"Dy": 5.44, "Sm": 1.81}, "method": "Learned potentials made this structure. NEP89 quenched the two films, and PET-MAD relaxed them, and then, with every mass set to 25 u, melted the middle of the stack at 5000 K, held it at 3200 K for 4.5 ps, cooled it to 1400 K in 9 ps and then to 100 K, and relaxed it. r²SCAN in our DFT code at 500 eV (PAW, Γ point, dipole correction) then relaxed it for up to 12 steps, towards 0.12 eV/Å. Atoms tagged 0 stayed where the potentials put them, and those tagged 2 moved as one body. The undoped stacks' and crystalline oxides' values were calculated beforehand in our DFT code, with the same PAW files. A threshold shift is the vacuum step of a blank, which is the same stack with a layer of HfO₂, less this stack's. The learned potential is poor for open 4f shells, so it melted Y in place of Dy, and only the DFT relaxation tells the two apart. There Dy is trivalent, with its 4f electrons held in the core, so their levels are left out of the gap. The learned potential is poor for open 4f shells, so it melted Y in place of Sm, and only the DFT relaxation tells the two apart. There Sm is trivalent, with its 4f electrons held in the core, so their levels are left out of the gap.", "check_against_measurements": "This method missed its check: for six elements, differences between mean shifts were 0.32 V off, where 0.25 was allowed and predicting no change gives 0.44. That supports a large change's direction, and not its size. The other quantities are unchecked. Measured with Dy alone, in other stacks: about −0.25 V from a 1 nm cap, of which an unknown share reached the interface (Van Elshocht et al., Journal of Vacuum Science and Technology B 27, 209, 2009). No measured shift was compared for Sm.", "limits": "There is no silicon channel, gate metal or fixed charge, and the layer was put at the interface by hand. The potentials have no explicit long-range electrostatics. PET-MAD's energies favour large dipoles more than r²SCAN's do, so it probably exaggerates differences between layers. The slab's free faces can set its gap. The melt's height is fixed by an assumed volume for each oxide, which the added thickness mostly repeats.", "note": "This is one small glass. Its step scatters from glass to glass by 0.6 to 1.2 V, depending on the layer, so only the mean of many is a prediction. A state's shares are as our DFT code divides it among the atoms, and another division would give other shares.", "caution": "Some of these results are doubtful; see the notes after them.", "zero_of_the_shifts": "The blank only adds HfO₂ to HfO₂, which should shift nothing, yet its vacuum step lies 0.26 ± 0.05 V from that of the stack with no layer, for an unknown cause. So the zero of these shifts is unsure by about that much, and those from the blank were mostly more negative than the measured ones.", "threshold_shift_of_all_cells_V": {"mean": -0.396, "standard_error": 0.062, "cells": 128, "mean_from_the_stack_with_no_layer": -0.131}, "r2SCAN": {"vacuum_step_hafnia_less_silica_eV": 0.02, "slab_gap_eV": 4.107, "highest_filled_state_shares": {"O": 0.96, "Si": 0.0, "Hf": 0.04, "Dy": 0.0, "Sm": 0.0}, "lowest_empty_state_shares": {"O": 0.67, "Si": 0.19, "Hf": 0.05, "Dy": 0.05, "Sm": 0.04}, "threshold_shift_V": -1.359, "largest_force_left_eV_per_angstrom": 0.389, "dopants": {"Dy": {"effective_coordination_number": 5.37, "oxygen_bond_angstrom": 2.268, "share_of_its_oxygens_on_Si": 0.28, "share_of_its_oxygens_on_Hf": 0.69}, "Sm": {"effective_coordination_number": 4.98, "oxygen_bond_angstrom": 2.319, "share_of_its_oxygens_on_Si": 0.64, "share_of_its_oxygens_on_Hf": 0.27}}, "Si_O_Si_bridges": 43, "oxygens_on_one_Si": 10, "O_O_bonds": 0}, "structure_from_the_learned_potentials": {"cell_angstrom": [10.5, 10.5, 30.0], "elements": "O Si O O O O Si O O O Si O O O Si O O Si O Si O Si O O O Si O Si Si O Si Si O O O O Si O O O O O Si O O O O O Si Si Si Si O O O O O O O O Si O O Si Si Si O O Si O Si O Hf O O O Hf Hf Hf O O O Hf Hf O O O Hf Hf O O Hf O O O O Hf O O Hf Hf Hf O O O O O O Hf O Hf O O O O O Hf O Hf Hf O Hf O Hf O O O O O O Hf O Hf O O O O O Hf Hf O O O O O Dy Sm O O Dy Dy O O Dy O O O O Dy Dy O O Sm O", "tags": "10101111011001011011101010001011110111000010000100101010010000010110110022222221112212211212111112211222112221112121212121212121221122121211121111111111111111111111", "positions_angstrom": [[3.73, 7.254, 10.946], [9.276, 6.598, 9.116], [2.656, 10.285, 11.504], [2.996, 5.014, 5.399], [6.726, 2.11, 11.573], [7.662, 8.504, 11.919], [0.632, 7.115, 13.628], [0.094, 9.443, 10.468], [1.563, 6.036, 7.13], [8.618, 6.324, 10.568], [10.302, 0.217, 11.349], [9.256, 2.443, 7.684], [2.486, 1.594, 9.123], [5.525, 10.23, 12.334], [8.118, 1.306, 7.572], [8.679, 0.608, 11.274], [1.195, 5.551, 13.651], [5.619, 5.34, 8.67], [2.329, 3.193, 13.675], [3.21, 0.57, 10.198], [9.656, 0.218, 15.881], [3.418, 9.474, 7.653], [2.977, 4.844, 11.672], [8.483, 7.932, 8.598], [2.718, 0.756, 14.73], [4.455, 5.193, 6.102], [5.246, 6.572, 5.74], [1.819, 4.564, 6.466], [5.356, 1.344, 11.989], [4.248, 5.209, 7.76], [3.436, 2.194, 14.36], [0.092, 3.036, 10.434], [9.364, 2.921, 15.59], [0.582, 3.91, 11.708], [0.328, 7.123, 9.062], [7.616, 6.286, 13.153], [6.721, 9.289, 13.004], [0.525, 1.524, 10.681], [0.644, 3.569, 8.971], [4.739, 2.2, 7.816], [10.146, 8.079, 6.688], [4.772, 8.794, 7.077], [8.467, 7.083, 12.016], [6.522, 4.073, 8.151], [7.016, 1.912, 6.538], [3.622, 9.763, 9.256], [6.17, 6.789, 8.198], [4.462, 1.465, 10.673], [5.922, 2.996, 7.06], [5.887, 7.631, 6.824], [7.89, 1.776, 10.469], [8.675, 8.676, 7.172], [0.106, 0.222, 12.928], [8.685, 10.321, 7.221], [8.932, 3.042, 10.392], [0.257, 4.085, 6.363], [2.465, 3.141, 6.988], [10.035, 7.21, 12.409], [2.119, 8.528, 7.506], [7.323, 1.287, 8.987], [10.026, 3.853, 7.817], [3.101, 0.407, 6.92], [5.366, 3.873, 5.8], [4.263, 5.828, 11.391], [0.922, 7.451, 7.569], [6.109, 6.474, 13.833], [4.656, 1.971, 13.289], [9.201, 5.213, 8.217], [1.808, 4.38, 12.688], [5.267, 5.219, 10.234], [3.167, 1.871, 7.668], [7.318, 8.254, 6.334], [9.706, 2.485, 23.071], [8.351, 9.489, 24.532], [3.1, 5.985, 24.542], [8.35, 5.984, 24.533], [9.718, 5.984, 23.065], [7.049, 4.232, 24.171], [9.718, 9.486, 23.063], [9.544, 5.918, 20.976], [7.51, 10.206, 14.017], [5.516, 0.596, 19.589], [1.804, 7.734, 24.172], [7.055, 7.735, 24.163], [4.08, 8.54, 18.457], [8.292, 0.749, 22.582], [5.901, 2.487, 24.6], [3.701, 4.431, 20.033], [8.15, 7.508, 20.368], [3.042, 4.227, 22.591], [7.319, 5.745, 19.662], [1.796, 0.737, 24.179], [0.821, 6.226, 17.242], [1.503, 0.672, 20.169], [4.091, 9.529, 21.019], [6.651, 8.814, 20.248], [3.472, 7.761, 20.36], [0.648, 2.485, 24.601], [5.571, 4.232, 22.787], [4.964, 2.256, 17.415], [8.35, 4.089, 20.422], [4.466, 5.985, 23.069], [0.322, 4.232, 22.788], [5.91, 5.99, 24.591], [9.586, 7.835, 18.958], [1.032, 2.901, 17.35], [3.055, 7.737, 22.587], [5.57, 0.739, 22.787], [4.454, 2.486, 23.078], [4.18, 2.626, 20.925], [3.58, 0.846, 20.277], [2.878, 6.294, 18.952], [5.912, 9.484, 24.593], [3.292, 1.449, 18.352], [5.581, 7.737, 22.775], [1.748, 4.086, 19.934], [7.049, 0.738, 24.17], [9.847, 2.671, 20.919], [4.466, 9.487, 23.071], [0.645, 2.47, 19.386], [3.092, 2.488, 24.56], [0.226, 9.668, 19.5], [8.293, 4.226, 22.583], [10.177, 4.334, 16.718], [0.659, 5.988, 24.596], [9.648, 4.032, 18.72], [3.1, 9.488, 24.543], [7.288, 2.445, 20.316], [0.322, 0.739, 22.788], [3.041, 0.749, 22.592], [6.017, 9.404, 18.244], [1.524, 8.168, 20.108], [1.797, 4.232, 24.178], [8.342, 2.487, 24.551], [10.216, 0.899, 18.415], [0.333, 7.736, 22.778], [6.832, 3.128, 17.27], [8.306, 7.737, 22.578], [7.313, 0.467, 20.564], [2.439, 7.718, 17.3], [7.891, 10.443, 18.757], [0.658, 9.482, 24.594], [9.299, 9.538, 20.932], [7.049, 7.904, 17.46], [6.002, 0.491, 16.942], [0.676, 6.056, 19.456], [9.252, 7.747, 16.724], [3.157, 8.239, 15.612], [4.703, 4.113, 18.386], [1.154, 0.779, 16.572], [3.428, 9.315, 13.773], [5.062, 5.796, 12.803], [4.085, 2.751, 15.719], [9.093, 1.117, 14.036], [4.431, 6.059, 20.967], [1.15, 9.223, 17.584], [8.663, 5.661, 16.708], [1.851, 8.028, 13.027], [8.207, 1.414, 17.197], [6.574, 5.41, 17.331], [10.487, 7.584, 14.982], [5.749, 8.14, 13.726], [1.85, 8.309, 10.818], [5.999, 5.935, 15.308]]}, "structure_after_r2SCAN": {"cell_angstrom": [10.5, 10.5, 30.0], "elements": "O Si O O O O Si O O O Si O O O Si O O Si O Si O Si O O O Si O Si Si O Si Si O O O O Si O O O O O Si O O O O O Si Si Si Si O O O O O O O O Si O O Si Si Si O O Si O Si O Hf O O O Hf Hf Hf O O O Hf Hf O O O Hf Hf O O Hf O O O O Hf O O Hf Hf Hf O O O O O O Hf O Hf O O O O O Hf O Hf Hf O Hf O Hf O O O O O O Hf O Hf O O O O O Hf Hf O O O O O Dy Sm O O Dy Dy O O Dy O O O O Dy Dy O O Sm O", "tags": "10101111011001011011101010001011110111000010000100101010010000010110110022222221112212211212111112211222112221112121212121212121221122121211121111111111111111111111", "positions_angstrom": [[4.138, 7.497, 11.062], [9.276, 6.598, 9.116], [2.783, 10.317, 11.522], [2.996, 5.014, 5.399], [6.853, 2.128, 11.513], [7.979, 8.539, 11.856], [0.857, 7.158, 13.558], [0.385, 9.638, 10.324], [1.563, 6.036, 7.13], [8.696, 6.289, 10.572], [10.453, 0.279, 11.334], [9.256, 2.443, 7.684], [2.486, 1.594, 9.123], [5.746, 10.184, 12.056], [8.118, 1.306, 7.572], [8.834, 0.601, 11.112], [1.3, 5.554, 13.756], [5.619, 5.34, 8.67], [2.53, 3.244, 13.474], [3.256, 0.587, 10.19], [9.707, 0.212, 15.835], [3.418, 9.474, 7.653], [3.021, 5.198, 11.681], [8.483, 7.932, 8.598], [2.899, 0.838, 14.59], [4.455, 5.193, 6.102], [5.246, 6.572, 5.74], [1.819, 4.564, 6.466], [5.503, 1.297, 11.814], [4.248, 5.209, 7.76], [3.628, 2.244, 14.188], [0.162, 3.134, 10.48], [10.06, 2.864, 15.549], [0.689, 4.132, 11.644], [0.328, 7.123, 9.062], [7.877, 6.332, 13.147], [6.925, 9.311, 12.836], [0.672, 1.691, 10.904], [0.644, 3.569, 8.971], [4.739, 2.2, 7.816], [10.146, 8.079, 6.688], [4.772, 8.794, 7.077], [8.712, 7.092, 11.995], [6.522, 4.073, 8.151], [7.016, 1.912, 6.538], [3.622, 9.763, 9.256], [6.17, 6.789, 8.198], [4.577, 1.458, 10.525], [5.922, 2.996, 7.06], [5.887, 7.631, 6.824], [8.002, 1.79, 10.421], [8.675, 8.676, 7.172], [0.119, 0.163, 12.924], [8.685, 10.321, 7.221], [9.013, 3.078, 10.387], [0.257, 4.085, 6.363], [2.465, 3.141, 6.988], [10.327, 7.179, 12.25], [2.119, 8.528, 7.506], [7.323, 1.287, 8.987], [10.026, 3.853, 7.817], [3.101, 0.407, 6.92], [5.366, 3.873, 5.8], [4.457, 5.985, 11.436], [0.922, 7.451, 7.569], [6.347, 6.531, 13.776], [4.793, 1.859, 13.121], [9.201, 5.213, 8.217], [1.928, 4.502, 12.653], [5.278, 5.228, 10.223], [3.167, 1.871, 7.668], [7.318, 8.254, 6.334], [10.395, 2.752, 22.823], [9.04, 9.756, 24.284], [3.79, 6.252, 24.293], [9.04, 6.251, 24.285], [10.408, 6.251, 22.816], [7.738, 4.499, 23.922], [10.408, 9.753, 22.815], [10.223, 6.146, 20.732], [7.583, 10.302, 13.866], [6.211, 0.802, 19.502], [2.493, 8.002, 23.923], [7.745, 8.002, 23.915], [4.558, 8.911, 18.24], [8.982, 1.016, 22.333], [6.59, 2.754, 24.351], [4.35, 4.673, 19.814], [8.765, 7.679, 20.164], [3.732, 4.494, 22.342], [7.985, 5.917, 19.465], [2.485, 1.004, 23.93], [1.488, 6.388, 16.962], [2.181, 0.858, 19.875], [4.72, 9.757, 20.788], [7.285, 9.003, 20.025], [4.063, 8.016, 20.127], [1.338, 2.752, 24.353], [6.261, 4.5, 22.538], [5.416, 2.633, 17.094], [9.124, 4.291, 20.154], [5.156, 6.252, 22.821], [1.012, 4.5, 22.54], [6.6, 6.257, 24.343], [10.16, 8.039, 18.745], [1.676, 3.164, 17.085], [3.744, 8.004, 22.339], [6.26, 1.006, 22.539], [5.143, 2.753, 22.83], [4.935, 2.909, 20.728], [4.271, 1.124, 20.122], [3.511, 6.566, 18.703], [6.601, 9.751, 24.345], [3.905, 2.019, 18.349], [6.27, 8.004, 22.527], [2.4, 4.381, 19.719], [7.738, 1.005, 23.922], [10.616, 2.954, 20.679], [5.155, 9.754, 22.823], [1.451, 2.702, 19.085], [3.781, 2.755, 24.311], [0.856, 9.931, 19.211], [8.982, 4.493, 22.334], [10.781, 4.666, 16.452], [1.348, 6.256, 24.347], [10.362, 4.34, 18.468], [3.789, 9.755, 24.295], [8.254, 2.539, 19.587], [1.012, 1.006, 22.54], [3.73, 1.016, 22.344], [6.514, 9.673, 18.071], [2.114, 8.405, 19.782], [2.487, 4.499, 23.929], [9.032, 2.754, 24.302], [10.766, 1.227, 18.224], [1.022, 8.003, 22.53], [7.262, 3.432, 16.773], [8.995, 8.004, 22.329], [8.068, 0.604, 20.288], [2.934, 7.986, 17.116], [8.495, 10.482, 18.43], [1.348, 9.749, 24.346], [9.937, 9.828, 20.666], [7.391, 8.094, 17.241], [6.436, 0.842, 16.875], [1.297, 6.269, 19.171], [9.553, 8.346, 16.56], [3.612, 8.355, 15.396], [5.355, 4.433, 18.157], [1.215, 1.152, 16.193], [3.695, 9.395, 13.567], [5.319, 5.754, 12.786], [4.358, 2.9, 15.445], [9.176, 1.174, 14.051], [5.064, 6.324, 20.716], [1.556, 9.502, 17.255], [9.236, 5.856, 16.5], [2.128, 7.976, 12.97], [8.646, 1.831, 17.279], [7.14, 5.674, 17.172], [10.695, 7.808, 14.8], [5.973, 8.166, 13.546], [1.982, 8.193, 10.742], [6.252, 6.08, 15.266]]}, "notes_on_the_results": {"known_limit": "Where our DFT code holds a lanthanide's 4f shell in the core, it uses pslibrary's PAW files with an added f projector. That projector was set by agreement with VASP, so a repeat in VASP isn't wholly independent. "}, "run_times": ["melt and quench of 2 cells with the learned potential PET-MAD, 64 runs (164 atoms): 2,102 to 5,793 s each on 4 vCPUs (AMD EPYC, Intel Xeon).", "r²SCAN relaxation in our DFT code, 128 runs (164 atoms): 162 to 1,256 s each on 16 vCPUs (AMD EPYC, Intel Xeon).", "HSE06 single point in our DFT code, 4 runs (164 atoms): 432 to 1,277 s each on 16 vCPUs (AMD EPYC, Intel Xeon)."]}